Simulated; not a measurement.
{"formula": "ScTiTe4", "space_group": "P2/m", "property": "optical response and colour of a metal", "method": {"name": "r²SCAN+rVV10", "program": "dft", "known_error": "In our tests on 21 metals, its reflectance near 633 nm missed the measured one by 4 percentage points in the median, but by 19 to 28 in copper, TiN and AuAl₂, and in an earlier test by 38 in VN."}, "notes": ["The spectrum is that of independent particles, without local fields or spin–orbit coupling. The free electrons' damping isn't calculated, but taken as 0.1 eV. The transitions between bands are smeared by 0.1 eV, and their lifetimes, which would smooth peaks and dips, are left out.", "A reflectance is a flat surface's at normal incidence, and the colour is that of its mirror reflection in daylight. They and ε are means over polarisations. The film is free-standing and has that mean ε, and the sunlight is AM1.5G. The sphere is far smaller than the wavelength, and a value for a range is a mean over photon energy. The dip is the lowest clear local minimum from 390 to 750 nm, and its place is only rough.", "Local fields would change ε most for light polarised perpendicular to its layers.", "The lowest plasmon is taken as the first energy at which ε₁ rises through zero with an ε₂ under 2, or under 5 if that zero is sharp. The strongest peak of energy loss can lie far higher. Over 8 eV ε₁ often grazes zero, so the plasmon can be many eV wide, and another zero could have counted. Its energy hasn't been tested against measurement."], "values": {"unscreened_plasma_energy_of_free_electrons_eV": 3.36, "least_unscreened_plasma_energy_over_polarisations_eV": 2.66, "polarisation_of_plasmon_and_onset": "in the direction in which the crystal conducts best", "lowest_plasmon_eV": 17.16, "interband_onset_eV": null, "reflectance_percent": {"450 nm": 30, "550 nm": 37, "633 nm": 42, "650 nm": 43}, "permittivity_at_633_nm": {"ε1": 1.2, "ε2": 9.9}, "dip_in_reflectance": {"wavelength_nm": 440, "reflectance_percent": 29}, "interband_ε2": {"0.5 eV": 21, "0.75 eV": 11, "1 eV": 11, "1.25 eV": 17, "1.5 eV": 15, "2 eV": 9.6, "3 eV": 7.9, "5 eV": 6.5}, "colour_CIELAB": {"L*": 68, "a*": 1, "b*": 8, "C*": 8}, "sunlight_absorbed_by_an_opaque_piece_percent": 56, "daylight_through_a_10_nm_film_percent": 45, "width_of_hyperbolic_range_eV": 0.0, "absorption_of_a_small_sphere_in_water_um2_per_um3": {"400 to 700 nm": 20, "700 to 1350 nm": 7.4}, "mean_interband_ε2_from_800_to_2500_nm": 14}, "structure": {"cell": {"a": 6.55, "b": 3.873, "c": 6.793, "beta": 90.14}, "sites": [["Sc", "1a", 0, 0, 0], ["Ti", "1f", 0, 0.5, 0.5], ["Te", "2m", 0.257, 0, 0.3441], ["Te", "2n", 0.2646, 0.5, 0.8199]], "relaxed_in": "r²SCAN+rVV10", "starting_structure": "a calculated one from the Alexandria database"}, "ground_state": {"method": "r²SCAN+rVV10", "program": "dft", "energy_above_hull_meV_per_atom": 53, "magnetic_order": "none"}, "notes_on_the_results": {"notes": ["The free electrons' plasma energy is 3.36 eV (3.7 along b, 3.6 nearly perpendicular to the ab plane and 2.7 at 3° from a). The plasmon is given for light polarised in the direction in which the crystal conducts best. That polarisation's ε₁ first rises through zero at 0.99 eV, but with an ε₂ of 18 that is too damped to count as a plasmon. The lowest zero that is sharp, or has little loss, is the plasmon at 17.16 eV.", "Up to 8 eV, the mean ε₂ of the transitions between bands has local peaks of 17 at 1.3 eV and 9.2 at 4.2 eV. For light polarised in the direction in which the crystal conducts best, the ε₂ of the transitions between bands is already over 1 at 0.3 eV, the lowest energy that is looked at, so no onset is given. A clear window, in which it stays under 1 just above the plasmon, is looked for only where the plasmon lies under 5 eV.", "At 633 nm, by axis, ε is −1.9 + 9.2i nearly perpendicular to the ab plane, −0.69 + 11i along b and 6.1 + 9.9i at 4° from a. Depending on the polarisation, the reflectance runs from 36 to 45%, a contrast of 9 points.", "Between 0.5 and 5 eV, a small sphere of it in water absorbs with its most prominent peak at 2.64 eV, where its cross-section for each volume is 24 μm² per μm³ and ε is 0.86 + 6.8i for the polarisation that absorbs most. By 5 eV that cross-section has risen further, to 67. The sphere's plasmon needs ε₁ near −3.5 and a small ε₂.", "From 1.36 eV to 2.52 eV, ε₁ is negative for one polarisation and positive for another, and that is the widest of several such stretches. But to count as hyperbolic it has to be larger in size than ε₂ in both, and no such range is 0.05 eV wide. Within that stretch it comes nearest at 1.80 eV, where ε is −3.9 + 12i along c and 6.4 + 10i along a."]}, "run_times": {"this_property": ["r²SCAN+rVV10 single point with independent-particle optics (6 atoms, 350 k-points, 175-point k-mesh for the optics, 102 bands, k·p interpolation between the k-points): 54 s on 4 vCPUs (AMD EPYC)."]}}